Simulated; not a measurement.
{"formula": "Pd2VTe6", "space_group": "Pnnm", "property": "Bader charges", "method": {"name": "r²SCAN+rVV10, with Bader's analysis of the density", "program": "our DFT code", "known_error": "In our tests on over 100 crystals, our DFT code's and VASP's mean charges of an element differed by 0.01 e in the median, and by about 0.3 e at most, in perchlorates, where our DFT code's match a calculation with all the electrons."}, "notes": ["Sites are numbered by element in the order of the structure's list, and are given only where an element's atoms differ by 0.05 e or more.", "A Bader charge is not an oxidation state: in a salt it's usually smaller, and in an alloy it also counts how the atoms share the space.", "Our own script averages the atoms' charges, and gives any maximum of the density on a bond between two like atoms of a non-metal or metalloid to those atoms.", "Electrons between the atoms, as in an electride, count as an atom's unless the density has a maximum there.", "The values leave out spin–orbit coupling.", "The remaining notes are on the crystal's structure and ground state.", "r²SCAN+rVV10 can give a metal moments that are too large, or that the real one lacks, and can choose the wrong order."], "structure": {"cell": {"a": 5.376, "b": 7.03, "c": 11.908}, "sites": [["Pd", "4e", 0, 0, 0.1717], ["V", "2c", 0, 0.5, 0], ["Te", "4g", 0.2683, 0.1724, 0], ["Te", "8h", 0.2219, 0.1858, 0.3461]], "relaxed_in": "r²SCAN+rVV10", "starting_structure": "a calculated one from the Alexandria database"}, "values": {"mean_charges_e": {"Pd": -0.15, "V": 1.1, "Te": -0.13}, "charges_of_unlike_sites_e": {"Te1": -0.06, "Te2": -0.17}, "mean_basin_volumes_Å3": {"Pd": 18.6, "V": 11.8, "Te": 29.3}}, "ground_state": {"method": "r²SCAN+rVV10", "program": "our DFT code", "energy_above_hull_meV_per_atom": 80, "magnetic_order": "antiferromagnetic"}, "run_times": {"this_property": ["Our DFT code, r²SCAN+rVV10 single point with Bader charges (36 atoms, 108 k-points, spin-polarised): 11 min on 16 vCPUs (Intel Xeon)."]}}